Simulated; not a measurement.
{"material": "amorphous Zn₄₆In₃₉Hf₁₅ oxide", "family": "amorphous oxide semiconductors", "design": {"base": "Zn", "second": "Hf", "second_percent": 15, "third": "In", "third_percent": 39, "fourth": null, "fourth_percent": 0}, "nominal_atomic_percent": {"Hf": 6.4, "In": 16.63, "O": 57.36, "Zn": 19.62}, "method": "One cell of this glass, which learned potentials quenched from the melt and DFT then relaxed. One cell's values scatter about the glass's. Springs kept the hot anions from pairing. So fast a quench leaves more disorder than a real glass has, and the composition may really crystallise or unmix. VASP then calculated the cells in r²SCAN+rVV10 at one k-point, without spin. A cell counts as relaxed if no force is over 0.15 eV/Å. A learned potential proposes how the ions follow a strain or a field, and directions in which it slides are pinned. That can leave one cell's modulus a fifth too high. The moduli are Voigt's averages, an upper bound. Neighbours are counted within 1.32 times the cation's usual distance to its three nearest anions, and their means are over the cations. The mean bond length averages each kind of bond's median. The formation energy is from the elements' crystals and molecules, whose runs had their own cutoff and k-meshes, with no correction. The electrons' responses are plain r²SCAN's. The spectrum is of independent electrons on a finer mesh, with the empty bands raised by HSE06's shift. Tauc's line is fitted where α is 30,000 to 200,000 per cm, and no gap is given where it ends well below the cells' lowest transitions. The index is at 633 nm, from ε∞ in a finite field, with that spectrum's dispersion.", "check_against_measurements": {"summary": "Against measurements on dense films and bulk glasses of oxides and oxynitrides, this method's mean error, and its root-mean-square error in a change, were: density 1% low and 5% (45 cases); Young's modulus 18% low and 21% (29 cases); index 1% high and 3% (34 cases); dielectric constant κ 3% low and 37% (76 cases); Tauc gap 13% low and 23% (31 cases, and 1 with no value). Over amorphous materials of all sorts, they were 1% high and 2% for 50 bond lengths, and 1% high and 13% for 53 coordination numbers. No formation energy or thermal conductivity was compared.", "properties": {"density": {"bar": "met", "least_change_taken_as_resolved": "12%"}, "Young's modulus": {"bar": "missed, with an error in a change of 21% (23% among films), against a bar of 11% and 64% for predicting no change", "least_change_taken_as_resolved": "26%"}, "refractive index": {"bar": "missed, with an error in a change of 4.1% among films, against a bar of 3.5% and 19% for predicting no change", "least_change_taken_as_resolved": "7%"}, "dielectric constant κ": {"bar": "missed, with an error in a change of 37% (45% among films), against a bar of 15% and 90% for predicting no change", "least_change_taken_as_resolved": "57%"}, "mean bond length": {"bar": "missed, with an error in a change of 2.7% among films, against a bar of 2% and 22% for predicting no change", "least_change_taken_as_resolved": "4%"}, "mean coordination number": {"bar": "missed, with an error in a change of 13% (15% among films), against a bar of 10% and 69% for predicting no change", "least_change_taken_as_resolved": "17%"}}}, "atoms_in_the_cell": {"Hf": 6, "In": 16, "O": 55, "Zn": 19}, "density_g_per_cm3": 6.93, "youngs_modulus_gpa": 111.173, "mean_coordination": 5.122, "mean_bond_length_angstrom": 2.092, "formation_energy_ev_per_atom": -2.037, "bulk_modulus_gpa": 109.901, "shear_modulus_gpa": 41.75, "failures": [], "structure_from_the_learned_potential": {"cubic_cell_side_angstrom": 10.743, "positions_angstrom": {"Hf": [[6.589, 1.547, 5.505], [3.42, 2.483, 4.578], [6.57, 8.669, 5.05], [1.477, 8.142, 2.134], [6.113, 4.835, 4.215], [10.395, 0.954, 6.446]], "In": [[4.73, 7.291, 7.519], [8.961, 6.468, 4.264], [4.783, 3.662, 7.549], [9.044, 3.299, 4.107], [0.85, 0.728, 3.22], [7.185, 2.342, 9.339], [10.196, 6.851, 9.953], [9.538, 8.616, 7.165], [3.483, 9.731, 5.556], [2.336, 4.881, 9.876], [4.047, 10.194, 2.322], [9.328, 10.54, 10.009], [2.047, 9.447, 9.163], [1.655, 6.676, 7.431], [9.069, 9.119, 2.18], [7.704, 5.63, 7.308]], "O": [[5.664, 8.255, 9.245], [8.59, 7.095, 8.504], [3.057, 7.607, 8.932], [5.522, 8.956, 1.204], [7.59, 8.077, 3.271], [4.653, 0.873, 5.063], [5.223, 3.514, 5.494], [6.739, 6.252, 0.361], [8.136, 4.033, 8.569], [2.226, 4.058, 5.065], [7.095, 0.221, 9.579], [3.274, 2.407, 6.779], [10.099, 2.137, 2.73], [9.601, 5.026, 0.29], [4.787, 8.96, 3.975], [5.732, 5.532, 8.12], [2.398, 6.485, 3.114], [8.996, 8.478, 0.077], [7.256, 2.946, 0.792], [5.042, 1.012, 1.228], [3.839, 5.759, 0.268], [0.323, 6.768, 5.767], [0.418, 8.113, 8.463], [0.721, 10.703, 10.057], [7.239, 10.475, 5.081], [8.312, 0.087, 1.289], [8.835, 1.936, 5.71], [0.513, 5.281, 8.871], [7.743, 5.138, 2.953], [6.974, 2.683, 3.795], [2.88, 1.161, 3.005], [5.354, 9.223, 6.729], [2.928, 4.922, 7.824], [2.863, 8.956, 0.957], [2.289, 2.853, 10.363], [2.158, 10.214, 7.116], [8.175, 7.627, 5.921], [9.443, 10.553, 7.927], [3.893, 0.144, 9.335], [0.945, 6.718, 0.754], [4.448, 3.623, 3.043], [10.275, 9.833, 5.54], [10.341, 7.627, 3.137], [5.143, 6.168, 2.98], [9.533, 2.025, 10.126], [1.148, 1.466, 5.136], [6.238, 1.903, 7.436], [5.146, 3.237, 9.639], [7.994, 4.841, 5.419], [2.125, 9.247, 3.886], [5.761, 6.552, 5.448], [10.375, 4.906, 3.626], [0.403, 2.397, 7.783], [0.281, 9.876, 2.044], [3.143, 7.512, 6.074]], "Zn": [[3.957, 7.09, 4.312], [0.82, 1.82, 9.679], [3.96, 1.828, 10.514], [1.67, 3.538, 6.892], [8.927, 1.984, 1.266], [6.279, 7.342, 1.97], [1.28, 5.553, 4.48], [5.879, 2.503, 2.136], [0.633, 8.479, 4.856], [4.246, 7.898, 10.648], [7.349, 7.717, 9.938], [5.648, 10.127, 8.544], [7.842, 4.795, 1.037], [9.888, 3.856, 9.275], [10.666, 5.397, 1.825], [6.488, 10.529, 0.632], [3.221, 0.922, 7.778], [3.674, 5.213, 2.127], [5.524, 5.113, 10.123]]}}, "structure_relaxed_by_dft": {"cubic_cell_side_angstrom": 10.642, "positions_angstrom": {"Hf": [[6.535, 1.491, 5.485], [3.288, 2.423, 4.547], [6.515, 8.574, 4.984], [1.451, 8.013, 2.028], [6.095, 4.739, 4.21], [10.37, 0.95, 6.411]], "In": [[4.687, 7.262, 7.477], [8.919, 6.39, 4.206], [4.686, 3.666, 7.524], [8.991, 3.25, 4.089], [0.806, 0.684, 3.17], [7.108, 2.284, 9.265], [10.046, 6.749, 9.835], [9.494, 8.535, 7.061], [3.434, 9.665, 5.507], [2.247, 5.009, 9.867], [3.951, 10.092, 2.312], [9.255, 10.441, 9.925], [2.063, 9.359, 9.185], [1.627, 6.645, 7.35], [8.955, 9.046, 2.19], [7.563, 5.612, 7.208]], "O": [[5.597, 8.299, 9.138], [8.48, 7.05, 8.403], [3.013, 7.491, 8.872], [5.418, 8.848, 1.241], [7.525, 7.941, 3.233], [4.585, 0.855, 4.953], [5.311, 3.431, 5.565], [6.719, 6.218, 0.336], [8.005, 3.938, 8.377], [2.295, 4.126, 5.092], [7.098, 0.175, 9.534], [3.225, 2.391, 6.719], [10.038, 2.147, 2.672], [9.534, 4.903, 0.218], [4.742, 8.837, 3.933], [5.653, 5.512, 8.114], [2.388, 6.445, 3.05], [8.929, 8.389, 0.098], [7.132, 2.929, 0.769], [4.969, 0.985, 1.23], [3.855, 5.738, 0.319], [0.276, 6.75, 5.703], [0.414, 8.068, 8.423], [0.717, 0.013, 9.97], [7.206, 10.371, 4.92], [8.192, 0.105, 1.349], [8.775, 1.906, 5.703], [0.467, 5.247, 8.674], [7.707, 5.054, 2.922], [6.925, 2.643, 3.772], [2.8, 1.187, 2.905], [5.304, 9.164, 6.628], [2.91, 4.907, 7.819], [2.768, 8.904, 0.819], [2.23, 2.975, 10.414], [2.062, 10.117, 7.052], [8.133, 7.577, 5.836], [9.376, 10.462, 7.82], [3.816, 0.168, 9.29], [1.018, 6.51, 0.657], [4.401, 3.56, 3.1], [10.215, 9.803, 5.383], [10.277, 7.529, 3.048], [5.119, 6.068, 3.006], [9.408, 2.007, 10.026], [1.221, 1.517, 5.061], [6.106, 1.568, 7.442], [5.09, 3.176, 9.548], [7.99, 4.782, 5.369], [2.133, 9.183, 3.749], [5.762, 6.45, 5.485], [10.343, 4.824, 3.575], [0.406, 2.41, 7.762], [0.265, 9.759, 1.958], [3.095, 7.471, 6.005]], "Zn": [[3.925, 6.999, 4.283], [0.817, 1.883, 9.747], [3.864, 1.848, 10.47], [1.653, 3.59, 6.889], [8.795, 1.985, 1.269], [6.216, 7.229, 1.949], [1.293, 5.54, 4.432], [5.809, 2.446, 2.145], [0.651, 8.413, 4.736], [4.25, 7.814, 10.559], [7.257, 7.73, 9.823], [5.639, 10.214, 8.346], [7.792, 4.748, 1.012], [9.799, 3.757, 8.988], [10.598, 5.18, 1.753], [6.397, 10.392, 0.636], [3.098, 0.931, 7.749], [3.654, 5.11, 2.137], [5.49, 5.039, 10.072]]}}, "run_times": ["melt and quench on the learned potential PET-MAD-S 1.6 (with VASP's single points, to correct its pressure), 6 runs (96 to 99 atoms): 1,665 to 3,255 s each on 16 vCPUs (AMD EPYC).", "r²SCAN+rVV10 relaxation in VASP, 6 runs (96 to 99 atoms): 619 to 9,275 s each on 16 vCPUs (AMD EPYC, Intel Xeon).", "r²SCAN response to a field in VASP, 4 runs (96 to 99 atoms): 1,209 to 2,974 s each on 16 vCPUs (AMD EPYC, Intel Xeon).", "r²SCAN+rVV10 force constants in VASP, 4 runs (96 to 99 atoms): 1,352 to 2,772 s each on 16 vCPUs (AMD EPYC).", "r²SCAN+rVV10 elastic constants in VASP, 6 runs (96 to 99 atoms): 1,414 to 4,872 s each on 16 vCPUs (AMD EPYC, Intel Xeon).", "HSE06 levels in VASP, 4 runs (96 to 99 atoms): 128 to 394 s each on 16 vCPUs (AMD EPYC, Intel Xeon).", "r²SCAN optical spectrum in VASP, 4 runs (96 to 99 atoms): 1,435 to 2,193 s each on 16 vCPUs (AMD EPYC, Intel Xeon)."]}